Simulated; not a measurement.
{"formula": "TlAgTiBr6", "space_group": "P312", "property": "orbital make-up of the electronic states", "method": {"name": "r²SCAN+rVV10, with Löwdin's projections of the states", "program": "our DFT code", "known_error": "In our tests on 61 crystals, our DFT code and VASP agreed within 0.05 eV on a centre and 1 point on a share nine times in ten, but another choice of orbitals often changes a share by 10 to 60% of itself, and typically moves a centre by 0.1 eV, or by 0.3 for an early metal's d and 0.7 for a metal's p."}, "notes": ["Our DFT code projects the states on free atoms' orbitals, made orthogonal by Löwdin's method, and our own script averages over energy, so counts and shares are approximate.", "A shell's centre is the mean energy of the middle 80% of its filled states, over all its element's atoms, and its marks are the means around their 10% and 90% points. Its count includes its share of the bonds, so a formally empty shell has one too.", "Energies are from the valence-band top, and states are counted down to −12 eV, or −17 for Tl 6s, Tl 6p, Ti 3d and Br 4p. A shell may have gaps between its marks, so its centre is a mean and needn't be a level. Weight in a distant band can pull a mark far out, and the centre too.", "The shares of the highest filled and the lowest empty state are means over any states that are degenerate with them. Those within 0.3 eV can differ, since a flatter band nearby can outweigh that state.", "The rest of the states lies in shells that aren't named, such as most elements' outer s, or in no orbital, as between the atoms. Most metals' empty p shells aren't projected on, so their neighbours' counts and shares take in part of that weight.", "These states are calculated without spin–orbit coupling, which would split Br 4p and Tl 6p.", "The remaining notes are on the crystal's structure and ground state.", "r²SCAN+rVV10 puts Cu's and Ag's filled d levels too high, so such a compound's gap is typically 1 to 2 eV too narrow, and can close."], "values": {"filled_shells": {"Tl 6s": {"electrons_per_atom": 1.9, "centre_eV": -4.01, "lower_mark_eV": -5.4, "upper_mark_eV": -0.9}, "Tl 6p": {"electrons_per_atom": 0.8, "centre_eV": null, "lower_mark_eV": null, "upper_mark_eV": -1.4}, "Ag 4d": {"electrons_per_atom": 9.9, "centre_eV": -2.31, "lower_mark_eV": -3.7, "upper_mark_eV": -0.7}, "Ti 3d": {"electrons_per_atom": 2.5, "centre_eV": -3.27, "lower_mark_eV": null, "upper_mark_eV": -1.6}, "Br 4p": {"electrons_per_atom": 5.4, "centre_eV": -2.62, "lower_mark_eV": -4.1, "upper_mark_eV": -0.9}}, "shares_within_0.3_eV_of_the_valence_band_top_percent": {"Br 4p": 64, "Ag 4d": 27, "Tl 6s": 5, "Ti 3d": 2, "Tl 6p": 1, "the rest": 1}, "shares_within_0.3_eV_of_the_conduction_band_bottom_percent": {"Ti 3d": 81, "Br 4p": 15, "Tl 6p": 2, "the rest": 2}, "shares_of_the_highest_filled_state_percent": {"Br 4p": 67, "Ag 4d": 23, "Tl 6s": 9}, "shares_of_the_lowest_empty_state_percent": {"Ti 3d": 84, "Br 4p": 7, "Tl 6p": 5, "the rest": 3}}, "structure": {"cell": {"a": 7.078, "c": 6.567}, "sites": [["Tl", "1a", 0, 0, 0], ["Ag", "1d", "1/3", "2/3", 0.5], ["Ti", "1f", "2/3", "1/3", 0.5], ["Br", "6l", 0.3917, 0.0329, 0.725]], "relaxed_in": "r²SCAN+rVV10", "starting_structure": "a calculated one from the Alexandria database"}, "ground_state": {"method": "r²SCAN+rVV10", "program": "our DFT code", "energy_above_hull_meV_per_atom": 66, "magnetic_order": "none"}, "notes_on_the_results": {"notes": ["Part of Tl 6p lies far down, among the s bands, which pull its lower mark down to −14.9 eV, and can pull its centre too, which comes out at −5.42 eV, so neither is given as a value.", "Part of Ti 3d lies far down, among the s bands, which pull its lower mark down to −7.1 eV, so that isn't given as a value."]}, "run_times": {"this_property": ["Our DFT code, r²SCAN+rVV10 single point with density of states (9 atoms, 5×5×5 k-mesh, 9×9×9 k-mesh for the density of states): 20 s on 16 vCPUs (Intel Xeon)."]}}